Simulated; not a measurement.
{"formula": "La4BiSeS2", "space_group": "P2/m", "property": "optical response and colour of a metal", "method": {"name": "r²SCAN+rVV10", "program": "dft", "known_error": "In our tests on 21 metals, its reflectance near 633 nm missed the measured one by 4 percentage points in the median, but by 19 to 28 in copper, TiN and AuAl₂, and in an earlier test by 38 in VN."}, "notes": ["The spectrum is that of independent particles, without local fields or spin–orbit coupling. The free electrons' damping isn't calculated, but taken as 0.1 eV. The transitions between bands are smeared by 0.1 eV, and their lifetimes, which would smooth peaks and dips, are left out.", "A reflectance is a flat surface's at normal incidence, and the colour is that of its mirror reflection in daylight. They and ε are means over polarisations. The film is free-standing and has that mean ε, and the sunlight is AM1.5G. The sphere is far smaller than the wavelength, and a value for a range is a mean over photon energy. The dip is the lowest clear local minimum from 390 to 750 nm, and its place is only rough.", "r²SCAN+rVV10 misplaces the f levels of La, so the transitions from or to them are unreliable.", "The lowest plasmon is taken as the first energy at which ε₁ rises through zero with an ε₂ under 2, or under 5 if that zero is sharp. The strongest peak of energy loss can lie far higher. Over 8 eV ε₁ often grazes zero, so the plasmon can be many eV wide, and another zero could have counted. Its energy hasn't been tested against measurement."], "values": {"unscreened_plasma_energy_of_free_electrons_eV": 2.76, "least_unscreened_plasma_energy_over_polarisations_eV": 2.4, "polarisation_of_plasmon_and_onset": "in the direction in which the crystal conducts best", "lowest_plasmon_eV": 11.21, "interband_onset_eV": null, "reflectance_percent": {"450 nm": 28, "550 nm": 25, "633 nm": 20, "650 nm": 20}, "permittivity_at_633_nm": {"ε1": 3.5, "ε2": 4.1}, "dip_in_reflectance": {"wavelength_nm": 670, "reflectance_percent": 19}, "interband_ε2": {"0.5 eV": 53, "0.75 eV": 30, "1 eV": 16, "1.25 eV": 8.2, "1.5 eV": 4.8, "2 eV": 4.2, "3 eV": 6.1, "5 eV": 6.8}, "colour_CIELAB": {"L*": 57, "a*": -4, "b*": -6, "C*": 7}, "sunlight_absorbed_by_an_opaque_piece_percent": 58, "daylight_through_a_10_nm_film_percent": 59, "width_of_hyperbolic_range_eV": 0.0, "absorption_of_a_small_sphere_in_water_um2_per_um3": {"400 to 700 nm": 16, "700 to 1350 nm": 18}, "mean_interband_ε2_from_800_to_2500_nm": 20}, "structure": {"cell": {"a": 7.461, "b": 4.31, "c": 7.544, "beta": 109.28}, "sites": [["La", "2m", 0.2512, 0, 0.729], ["La", "2n", 0.2678, 0.5, 0.2776], ["Bi", "1a", 0, 0, 0], ["Se", "1e", 0.5, 0.5, 0], ["S", "1f", 0, 0.5, 0.5], ["S", "1g", 0.5, 0, 0.5]], "relaxed_in": "r²SCAN+rVV10", "starting_structure": "a calculated one from the Alexandria database"}, "ground_state": {"method": "r²SCAN+rVV10", "program": "dft", "energy_above_hull_meV_per_atom": 44, "magnetic_order": "none"}, "notes_on_the_results": {"notes": ["The free electrons' plasma energy is 2.76 eV (3.1 at 4° from a, 2.8 along b and 2.4 nearly perpendicular to the ab plane). The plasmon is given for light polarised in the direction in which the crystal conducts best. That polarisation's ε₁ first rises through zero at 1.67 eV, but with an ε₂ of 3.5 that is too damped to count as a plasmon. With such a loss a zero counts only if its width is under a fifth of its energy, and this one's width is 0.47 eV. The lowest zero that is sharp, or has little loss, is the plasmon at 11.21 eV.", "Up to 8 eV, the mean ε₂ of the transitions between bands has local peaks of 6.5 at 2.7 eV and 8.3 at 5.4 eV. For light polarised in the direction in which the crystal conducts best, the ε₂ of the transitions between bands is already over 1 at 0.3 eV, the lowest energy that is looked at, so no onset is given. A clear window, in which it stays under 1 just above the plasmon, is looked for only where the plasmon lies under 5 eV.", "At 633 nm, depending on the polarisation, the reflectance runs from 18 to 22%, a contrast of 4 points.", "Between 0.5 and 5 eV, a small sphere of it in water absorbs with its most prominent peak at 1.54 eV, where its cross-section for each volume is 34 μm² per μm³ and ε is −3.0 + 3.8i for the polarisation that absorbs most. The sphere's plasmon needs ε₁ near −3.5 and a small ε₂.", "From 6.38 eV to 6.69 eV, ε₁ is negative for one polarisation and positive for another, and that is the widest of several such stretches. But to count as hyperbolic it has to be larger in size than ε₂ in both, and no such range is 0.05 eV wide. Within that stretch it comes nearest at 6.55 eV, where ε is −0.69 + 7.6i along b and 0.61 + 7.2i at 33° from c."]}, "run_times": {"this_property": ["r²SCAN+rVV10 single point with independent-particle optics (8 atoms, 250 k-points, 155 bands, k·p interpolation between the k-points): 43 s on 16 vCPUs (AMD EPYC)."]}}